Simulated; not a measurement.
{"formula": "Hf2Pd3Au3", "space_group": "R32", "property": "Mössbauer parameters", "of": {"nucleus": "197Au"}, "method": {"name": "r²SCAN", "program": "dft", "known_error": "Those of linear gold(I) were 11 to 38% too small, and those of square-planar gold(III) up to 1.9 mm/s off, most of all where the measured one is near zero."}, "notes": ["Spin–orbit coupling is left out, which can move the gradients at and beside Hf and Au. In our tests it moved some heavy elements' by next to nothing, and Bi's in Bi₂Se₃ by over half.", "The line was fitted to shifts from −1.47 to +2.45 mm/s, so one outside that range may be further off."], "values": {"sites": {"Au": {"isomer_shift_mm_per_s": null, "quadrupole_splitting_mm_per_s": -2.44, "Vzz_1e21_V_per_m2": -23.0, "asymmetry": 0.02, "Vzz_axis": "towards a neighbouring Pd"}}}, "structure": {"cell": {"a": 7.319, "c": 8.9}, "sites": [["Hf", "6c", 0, 0, 0.2467], ["Pd", "9d", 0.2504, 0, 0], ["Au", "9e", 0.7473, 0, 0.5]], "relaxed_in": "r²SCAN", "starting_structure": "a calculated one from the Alexandria database"}, "ground_state": {"method": "r²SCAN", "program": "dft", "energy_above_hull_meV_per_atom": 50, "magnetic_order": "none"}, "notes_on_the_results": {"notes": ["The parameters are for atoms at rest. Velocities are for the γ ray of 77.3 keV. The splitting has the sign of eQVzz, for the ground level's tabulated quadrupole moment Q of +547 mb (Stone, IAEA, INDC(NDS)-0833, 2021).", "At Au the isomer shift comes out as +3.82 mm/s.", "By Löwdin's projections in the DFT code, Au's d orbitals hold 9.58 electrons, and dxy + dx²−y² − (dxz + dyz)/2 − dz² is +0.02, with z along the axis of Vzz. These counts move charge from anions to cations, so they compare only between sites with like neighbours, and to about 0.03 electron. A positive imbalance makes Vzz more positive, but uneven p orbitals, which aren't counted, often outweigh it.", "The isomer shift is against a source in Pt, from the density at the nucleus by a straight line that is fitted to the measured shifts of 12 sites. It misses those by nearly a fifth of their range, so the shift isn't given as a value."]}, "run_times": {"this_property": ["r²SCAN single point with electric field gradients (8 atoms, 2,916 k-points): 4.2 min on 4 vCPUs (Intel Xeon).", "r²SCAN single point with electric field gradients on a coarser k-mesh as a check (8 atoms, 1,372 k-points): 62 s on 4 vCPUs (Intel Xeon).", "r²SCAN single point (8 atoms, 686 k-points): 79 s on 4 vCPUs (Intel Xeon).", "Together these used 26 vCPU-minutes."]}}